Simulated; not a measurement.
{"formula": "CsHS2O7", "space_group": "P-1", "property": "band gap under pressure", "method": {"name": "r²SCAN, from cells of slightly less and more volume with the shape and atoms relaxed, at 0 K", "program": "dft", "known_error": "In our tests of r²SCAN on nine mostly stiff crystals without moments, the gap's dE/d ln V was on average 1.0 eV from the measured one and its dE/dP 7 meV per GPa, though a soft crystal's error per GPa can be many times that."}, "notes": ["The remaining notes are on the crystal's structure and ground state.", "The gap in r²SCAN is typically 20 to 30% too narrow, by our tests."], "values": {"gap_slope_with_pressure_meV_per_GPa": 119, "gap_slope_with_log_volume_eV": -1.37, "least_direct_gap_slope_with_log_volume_eV": -1.37, "hydrostatic_bulk_modulus_GPa": 11.5}, "structure": {"cell": {"a": 5.422, "b": 7.992, "c": 8.808, "alpha": 93.66, "beta": 103.41, "gamma": 106.1}, "sites": [["Cs", "2i", 0.202, 0.3117, 0.1364], ["H", "2i", 0.1856, 0.8902, 0.3453], ["S", "2i", 0.1506, 0.3056, 0.6175], ["S", "2i", 0.482, 0.1383, 0.8208], ["O", "2i", 0.1001, 0.8534, 0.4339], ["O", "2i", 0.157, 0.4047, 0.7606], ["O", "2i", 0.1847, 0.3893, 0.4831], ["O", "2i", 0.2399, 0.0318, 0.849], ["O", "2i", 0.3524, 0.9589, 0.2282], ["O", "2i", 0.3731, 0.7085, 0.0641], ["O", "2i", 0.3903, 0.2202, 0.6521]], "relaxed_in": "r²SCAN", "starting_structure": "a calculated one from the Materials Project"}, "ground_state": {"method": "r²SCAN", "program": "dft", "energy_above_hull_meV_per_atom": 0, "band_gap_eV": 6.31, "magnetic_order": "none"}, "notes_on_the_results": {"notes": ["With 2% less and more volume (steps of 0.02 in ln V), and the shape and atoms relaxed, the pressure changes by +0.24 and −0.21 GPa, which is a bulk modulus of 11.5 GPa. Each 1% of volume changes a by 0.17%, b by 0.30% and c by 0.46%, and the angles too.", "The r²SCAN gap changes by +27 meV when squeezed and by −27 meV when stretched, so dE/d ln V is −1.37 eV and dE/dP is 119.2 meV per GPa.", "The gap stays direct, so the least direct gap has nearly the same slope."]}, "run_times": {"this_property": ["r²SCAN relaxation in a fixed cell, 11 runs (22 atoms, 112 k-points): from 18 s (2 steps) to 63 s (10 steps) on 16 vCPUs (AMD EPYC), summing to 7.6 min.", "r²SCAN single point with band energies, 3 runs (22 atoms, 32 k-points, bands at 67 k-points): 12 to 13 s each on 16 vCPUs (AMD EPYC), summing to 37 s.", "Together these used 2.2 vCPU-hours."]}}